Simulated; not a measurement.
{"formula": "KSmP2S6", "space_group": "P2_1", "property": "lattice thermal conductivity", "of": {"temperature_K": 300}, "method": {"name": "the phonons' Boltzmann equation with three-phonon, four-phonon and isotope scattering, and wave-like tunnelling between branches, on forces from r²SCAN", "program": "Our DFT code, phono3py 4.13 and FourPhonon 1.3, with our own scripts for the force constants", "known_error": "In our test of r²SCAN near 300 K on 44 crystals that are bonded in three dimensions, it lay typically 13% above single crystals' measured values and 50% above polycrystals', and one in ten was off by a factor of 2."}, "notes": ["The crystal is taken as perfectly ordered, and any mixing of its elements on one kind of site, as in a solid solution, would usually lower the conductivity, and greatly if their masses differ widely.", "The conductivity is a mean over directions, for the perfect lattice as it is at 0 K, whether or not that survives to this temperature.", "The force constants were fitted to the forces in 142 randomly displaced supercells, with Born charges found by perturbation theory in our DFT code with r²SCAN.", "The strongest bonds set the cubic forces' share, which says little of a loosely held atom.", "The carriers' medians are weighted by the heat that each mode carries, and that of the free path needn't be the product of the other two. These medians follow whichever modes still carry the heat, so more scattering can raise them.", "The carriers' speed along a direction is only its part that way, and the figures that name no direction are of the mean.", "Branches are counted from the lowest at each wavevector.", "The phonons' mesh has 315 wavevectors, and a listed mode's share of the heat is that of all its equivalent wavevectors together. The modes nearest Γ also stand for the longer waves that the mesh misses, so their shares, and those of the lowest frequencies, depend on the mesh.", "Tunnelling between branches is in the conductivity, and is left out of the shares of the heat and of the medians.", "The 4f levels of Sm, which scatter phonons and hold heat in a real crystal, are left out.", "An element's sites are numbered in the order in which the structure lists them.", "Wavevectors q are in the reciprocal axes of the conventional cell.", "Our tests of these vibrations against measurement had no crystal with a partly filled 4f shell in the core.", "The remaining notes are on the crystal's structure and ground state.", "Sm is calculated as trivalent, with its 4f electrons held in the core, so their moment and levels are left out. Its PAW file is pslibrary's, regenerated with an added f projector that was set by agreement with VASP.", "Sm's empty 4f level may really lie below the conduction band, and narrow the gap.", "The gap in r²SCAN is usually too narrow, unless a real 4f level lies inside it."], "values": {"conductivity_W_per_m_K": 1.1, "conductivity_by_axis_W_per_m_K": {"a": 1.3, "b": 1.4, "c": 0.56}, "isotopically_pure_conductivity_W_per_m_K": 1.1, "conductivity_in_100_nm_grains_W_per_m_K": 0.8, "conductivity_by_axis_within_one_100_nm_grain_W_per_m_K": {"a": 0.98, "b": 0.98, "c": 0.42}, "frequency_below_which_heat_is_carried_in_100_nm_grains_cm-1": {"50%": 33, "90%": 72}, "percent_of_heat_by_the_lowest_three_branches_in_100_nm_grains": 86, "lattice_thermal_diffusivity_mm2_per_s": 0.74, "isochoric_heat_capacity_MJ_per_m3_K": 1.46, "heat_carriers": {"median_free_path_nm": 29, "median_speed_km_per_s": 2.1, "median_lifetime_ps": 13, "percent_of_heat_capacity_that_carries_half_the_heat": 0.49}, "heat_carriers_along_the_best_direction": {"median_speed_km_per_s": 1.9, "median_lifetime_ps": 12, "percent_of_heat_capacity_that_carries_half_the_heat": 0.33}, "heat_carriers_along_the_worst_direction": {"median_speed_km_per_s": 1.2, "median_lifetime_ps": 15, "percent_of_heat_capacity_that_carries_half_the_heat": 0.18}, "frequency_below_which_heat_is_carried_cm-1": {"50%": 31, "90%": 59}, "percent_of_heat_by_frequency_cm-1": {"0 to 20": 22, "20 to 30": 27, "30 to 40": 25, "40 to 50": 13, "50 to 60": 3, "60 to 70": 2, "70 to 80": 2, "80 to 90": 1, "over 90": 4}, "percent_of_heat_by_branch": {"1": 29, "2": 31, "3": 30, "4": 2, "5": 1, "6": 1, "7 to 60": 7}, "modes_that_carry_the_most_heat": [{"branch": 3, "at": "q = (0, 1/7, 0)", "equivalent_wavevectors": 2, "frequency_cm-1": 24, "speed_km_per_s": 3.5, "lifetime_ps": 38, "percent_of_heat": 5.1}, {"branch": 2, "at": "q = (1/9, 0, 0)", "equivalent_wavevectors": 2, "frequency_cm-1": 14, "speed_km_per_s": 2.4, "lifetime_ps": 83, "percent_of_heat": 4.3}, {"branch": 3, "at": "q = (1/9, 1/7, 0)", "equivalent_wavevectors": 4, "frequency_cm-1": 34, "speed_km_per_s": 3.7, "lifetime_ps": 15, "percent_of_heat": 3.6}, {"branch": 2, "at": "q = (0, 1/7, 1/5)", "equivalent_wavevectors": 4, "frequency_cm-1": 20, "speed_km_per_s": 2.1, "lifetime_ps": 36, "percent_of_heat": 3.0}, {"branch": 3, "at": "q = (1/9, 0, 0)", "equivalent_wavevectors": 2, "frequency_cm-1": 22, "speed_km_per_s": 3.7, "lifetime_ps": 24, "percent_of_heat": 2.9}, {"branch": 1, "at": "q = (1/9, 0, 0)", "equivalent_wavevectors": 2, "frequency_cm-1": 11, "speed_km_per_s": 2.4, "lifetime_ps": 55, "percent_of_heat": 2.7}, {"branch": 1, "at": "q = (0, 1/7, 0)", "equivalent_wavevectors": 2, "frequency_cm-1": 14, "speed_km_per_s": 2.2, "lifetime_ps": 38, "percent_of_heat": 2.0}, {"branch": 2, "at": "q = (0, 1/7, 0)", "equivalent_wavevectors": 2, "frequency_cm-1": 17, "speed_km_per_s": 2.6, "lifetime_ps": 28, "percent_of_heat": 1.9}], "heat_capacity_weighted_anharmonic_linewidth_percent_of_frequency": 2.5, "cubic_forces_at_classical_thermal_displacements_percent_of_harmonic": 17, "four_phonon_percent_of_heat_carrying_phonons_scattering": 8, "tunnelling_percent_of_conductivity": 11}, "structure": {"cell": {"a": 6.544, "b": 7.438, "c": 10.055, "beta": 92.9}, "sites": [["K", "2a", 0.1908, 0, 0.5008], ["Sm", "2a", 0.2866, 0.2254, 0.9972], ["P", "2a", 0.1729, 0.714, 0.8298], ["P", "2a", 0.3002, 0.4917, 0.7098], ["S", "2a", 0.0953, 0.2999, 0.2512], ["S", "2a", 0.0974, 0.2919, 0.7318], ["S", "2a", 0.1344, 0.5992, 0.0124], ["S", "2a", 0.3322, 0.5789, 0.5268], ["S", "2a", 0.3986, 0.9059, 0.8344], ["S", "2a", 0.4445, 0.923, 0.1728]], "relaxed_in": "r²SCAN", "starting_structure": "a calculated one from the Open Quantum Materials Database"}, "ground_state": {"method": "r²SCAN", "program": "our DFT code", "energy_above_hull_meV_per_atom": 0, "magnetic_order_without_4f_moments": "none"}, "notes_on_the_results": {"notes": ["The conductivity would be 8% higher without four-phonon scattering, and unchanged in the relaxation-time approximation.", "Our own correction for the longest sound waves, which phono3py's mesh samples poorly, gives 16% of the conductivity.", "The grains' walls are taken to scatter every phonon. The conductivity in grains includes 0.12 W/(m K) of tunnelling, which was calculated again with the walls' scattering added to the modes' widths. The values by axis within one grain include tunnelling.", "Tunnelling isn't calculated again for the mean values without four-phonon scattering and with one isotope of each element, but is held at 0.12 W/(m K).", "By the fitted force constants, the lowest optical mode at Γ is 60 cm⁻¹, with 43% of its kinetic energy on K, 40% on S (20% on S4) and 14% on Sm; and the lowest mode of the waves that double the cell, at q = (0, 0, 1/2), is 19 cm⁻¹, moving the atoms mostly along a, with 43% of its kinetic energy on S, 41% on Sm and 14% on P. Under 40 cm⁻¹ the fit can be off by tens of cm⁻¹, and can hide a weak instability. A mode can be low because its atoms are heavy, so these shares needn't show which atom is held most loosely.", "A separate calculation of its harmonic spectrum, by frozen waves, found no imaginary mode at its own wavevectors."]}, "run_times": {"this_property": ["Drawing of randomly displaced supercells: 3 s on 4 vCPUs (Intel Xeon).", "Our DFT code, r²SCAN single point, 146 runs: from 7 s (60 atoms, 6 k-points) to 47 s (100 atoms, 4 k-points) on 16 vCPUs, summing to 42 min.", "Our DFT code, r²SCAN DFPT permittivity and Born charges with their ground state (20 atoms, 36 k-points, 144-point k-mesh for the field's response in a reduced basis): 3.2 min on 16 vCPUs (AMD EPYC).", "phono3py and FourPhonon, phonon Boltzmann transport with three-phonon scattering and randomly sampled four-phonon processes, after a fit of force constants to given forces (20 atoms, 315 three-phonon q-points): 14 min on 16 vCPUs (AMD EPYC).", "Together these used 16 vCPU-hours."]}}